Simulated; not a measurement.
{"formula": "Sb3O4F", "space_group": "P2_1/c", "property": "point defect", "of": {"defect": "O vacancy", "site": ["O", "4e", 0.3775, 0.1685, 0.5297]}, "method": {"name": "DD-RSH-CAM supercell at one k-point, with the atoms held where r²SCAN left them after a search in PBEsol, and corrected for its size", "program": "VASP 6.6.1, with our DFT code for the band gap and the permittivities, and pydefect 0.10.1 for the correction", "known_error": "Seven anion vacancies' levels were 0.2 eV from measured ones on average."}, "notes": ["Only the nearest neighbours are listed, so longer bonds may be left out.", "The remaining notes are on the crystal's structure and ground state.", "The gap in r²SCAN is typically 20 to 30% too narrow, by our tests."], "caution": "Some of these results are doubtful; see the notes after them.", "values": {"host_band_gap_eV": 4.93, "stable_charges": [2, 1, 0, -2], "transition_levels": [{"charges": "+2/+1", "above_valence_band_eV": 2.35, "below_conduction_band_eV": 2.58}, {"charges": "+1/0", "above_valence_band_eV": 2.47, "below_conduction_band_eV": 2.46}, {"charges": "0/-2", "above_valence_band_eV": 3.83, "below_conduction_band_eV": 1.1}]}, "structure": {"cell": {"a": 5.657, "b": 4.788, "c": 20.553, "beta": 94.27}, "sites": [["Sb", "4e", 0.1825, 0.0715, 0.0811], ["Sb", "4e", 0.2092, 0.0587, 0.7348], ["Sb", "4e", 0.3102, 0.5186, 0.9282], ["O", "4e", 0.1045, 0.1231, 0.6423], ["O", "4e", 0.0937, 0.6689, 0.7301], ["O", "4e", 0.1173, 0.6968, 0.4689], ["O", "4e", 0.3775, 0.1685, 0.5297], ["F", "4e", 0.3972, 0.6819, 0.3613]], "relaxed_in": "r²SCAN", "starting_structure": "a calculated one from the Materials Cloud three-dimensional crystals database, as copied in the data set Massive Atomic Diversity"}, "ground_state": {"method": "r²SCAN", "program": "our DFT code", "energy_above_hull_meV_per_atom": 0, "magnetic_order": "none"}, "notes_on_the_results": {"notes": ["Charges from +2 to −2 were calculated, in a supercell of 128 atoms whose images lie 11.1 Å apart. There, at one mean-value k-point, away from Γ, VASP relaxed 17 defect structures with PBEsol, and then, with r²SCAN, the best at each charge that the defect held. A relaxation stops, often at its first step in the second functional, once it is predicted to gain under 4 meV more in the first or 8 meV in the second, and that gain is counted. One that runs out of steps may have up to 50 meV left. The size correction (after Kumagai and Oba) uses a static permittivity taken as 9.3 to 13.9 by axis. In our DFT code's perturbation theory with r²SCAN a polar vibration is too near zero in frequency to fix the permittivity, and that vibration is taken as real and very soft. Of three sites it is on the one that is lowest at a charge of +2, by 0.01 and 0.92 eV in PBEsol. Its other charges were started only there, and on another site its levels may differ. Of the four sites that O has, only three were calculated.", "VASP then ran DD-RSH-CAM on five of the defect's structures and on the perfect cell, with the atoms held. Those are the states that were stable in r²SCAN or might become so, and the hybrid hasn't tested any other charge. The valence-band top is the perfect cell's highest level, moved by r²SCAN's step from its k-point to the true top, and the gap of 4.9 eV is DD-RSH-CAM's by our DFT code. These values leave out spin–orbit coupling, which narrows the ground state's gap by 0.03 eV. DD-RSH-CAM's share of exact exchange falls from 100% at short range to 24% at long range, which is the inverse of the crystal's electronic permittivity, and is half way between at 0.4 Å.", "As the Fermi level rises through the gap, the defect's charge goes from +2 to +1, then 0, then −2. (+2/+1) lies 2.35 eV above the valence-band top and 2.58 eV below the conduction-band bottom. (+1/0) lies 2.47 eV above the valence-band top and 2.46 eV below the conduction-band bottom. (0/−2) lies 3.83 eV above the valence-band top and 1.10 eV below the conduction-band bottom. It takes more than one electron at once (negative U), and there the charge −1 lies 0.28 eV higher.", "Counting from the valence-band top, the study from r²SCAN's energies, in HSE06's gap of 4.0 eV, has (+2/0) at 1.79 eV; (0/−2) at 3.09 eV. That puts (+2/0) 2.19 eV and (0/−2) 0.90 eV below HSE06's conduction-band bottom.", "At a charge of +2, one F atom nearby moves 2.4 Å, into the empty site, and then has 1 Sb at 2.01 Å. At a charge of +1, with one unpaired electron and 71% of the atoms' spin on one Sb, one F atom nearby moves 2.7 Å, into the empty site, and then has 1 Sb at 1.99 Å. At a charge of 0, its 3 nearest Sb (at first 2.01 to 2.28 Å away) move by up to 0.2 Å outwards and 0.3 Å inwards. At a charge of −2, its 3 nearest Sb (at first 2.01 to 2.28 Å away) move by up to 0.2 Å outwards and 0.8 Å inwards.", "At a charge of +2, DD-RSH-CAM leaves a force of 1.8 eV/Å, net of any in the perfect cell, on an atom, so that state might gain up to some tenths of an eV by relaxing.", "The charge +1 is stable by only 0.06 eV, which is within this method's error, so it may not be stable at all. In our tests on nine oxides of Zn, Cd or main-group metals, DD-RSH-CAM's gap was always wider than the measured one, by 0.7 eV on average. So this gap may be too wide, and levels may lie nearer one edge or both than is given."]}, "run_times": {"this_property": ["Our DFT code, r²SCAN DFPT permittivity and Born charges with their ground state (32 atoms, 16 k-points, further k-points of its own for the field's response): 51 s on 16 vCPUs (AMD EPYC).", "Our DFT code, RPA@r²SCAN dielectric matrix at one q-point with its ground state (32 atoms, 4 k-points, 2,316 empty bands, 100 eV screening cutoff): 3.5 min on 16 vCPUs (AMD EPYC).", "Our DFT code, DD-RSH-CAM single point (32 atoms, 12 k-points): 3.1 min on 16 vCPUs (AMD EPYC).", "Our DFT code, DD-RSH-CAM's screened stand-in single point with band energies (32 atoms, 12 k-points, bands at 2 k-points): 3.7 min on 16 vCPUs (AMD EPYC).", "Our DFT code, r²SCAN single point (32 atoms, 16 k-points): 14 s on 4 vCPUs (AMD EPYC).", "Our DFT code, HSE06 single point with band energies (32 atoms, 12 k-points, bands at 2 k-points): 3.1 min on 16 vCPUs (AMD EPYC).", "Our DFT code, r²SCAN single point with band energies (32 atoms, 36 k-points, bands at 4 k-points): 14 s on 16 vCPUs (AMD EPYC).", "Our DFT code, r²SCAN DFPT Γ-point phonons, permittivity and Born charges with their ground state (32 atoms, 16 k-points, further k-points of its own for the field's response): 1.8 min on 16 vCPUs (AMD EPYC).", "pydefect, finite-size charge corrections, 20 runs: 2 to 4 s each on 4 vCPUs, summing to 60 s.", "Its runs, timed or not, include those on the perfect crystal, and the semilocal search for the defect's structures."]}}